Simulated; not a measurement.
{"formula": "AgMg2AlTe4", "space_group": "I-42m", "property": "point defect", "of": {"defect": "Mg vacancy"}, "method": {"name": "r²SCAN+rVV10 supercell at one k-point, searched from several starting structures in PBEsol, corrected for its size, and set against HSE06's band edges", "program": "VASP 6.6.1, with our DFT code for the band edges and the permittivity, and pydefect 0.10.1 for the correction", "known_error": "This sort of defect wasn't checked systematically, but donors' levels deeper than 0.1 eV were 0.4 eV from measured ones on average, and anion vacancies' 0.6 eV, and localised holes were up to 0.8 eV too deep; formation energies were 0.5 eV off for Schottky and Frenkel pairs, nearly all in halides, and a like calculation of neutral oxygen vacancies was 0.8 eV off."}, "notes": ["Charges from +4 to −2 were calculated, in a supercell of 48 atoms whose images lie 11.9 Å apart. There, at one mean-value k-point, away from Γ, VASP relaxed 30 defect structures with PBEsol, and then, with r²SCAN+rVV10, the best at each charge that the defect held. A relaxation stops, often at its first step in the second functional, once it is predicted to gain under 4 meV more in the first or 8 meV in the second, and that gain is counted. One that runs out of steps may have up to 50 meV left. The size correction (after Kumagai and Oba) uses a static permittivity of 8.0 to 8.1 by axis.", "The remaining notes are on the crystal's structure and ground state.", "r²SCAN+rVV10 puts Cu's and Ag's filled d levels too high, so such a compound's gap is typically 0.6 to 1.1 eV too narrow, and can close.", "With spin–orbit coupling a gap in r²SCAN+rVV10 is usually too narrow, so it needn't be nearer the real one than the gap without."], "caution": "Some of these results are doubtful; see the notes after them.", "values": {"host_band_gap_eV": 2.68, "stable_charges": [2, 1, 0, -1, -2], "further_charges_may_be_stable": true, "transition_levels": [{"charges": "+2/+1", "above_valence_band_eV": 0.06, "below_conduction_band_eV": 2.62}, {"charges": "+1/0", "above_valence_band_eV": null, "below_conduction_band_eV": null}, {"charges": "0/-1", "above_valence_band_eV": null, "below_conduction_band_eV": null}, {"charges": "-1/-2", "above_valence_band_eV": 1.16, "below_conduction_band_eV": 1.52, "kind": "hole localised at the defect"}], "formation_energy_with_fermi_level_at_valence_band_top_eV": {"+4": 2.75, "+3": 2.17, "+2": 2.0, "+1": 2.06, "0": null, "-1": 2.34, "-2": 3.5}, "formation_energy_with_fermi_level_in_mid_gap_eV": 0.82, "growth_for_these_energies": {"favours_the_defect": "most", "chemical_potentials_from_elements_at_0_K_eV": {"Mg": -1.97}, "in_equilibrium_with": ["the phases into which the crystal would decompose, in its place", "solid MgTe from the Materials Project", "solid MgTe₂ from the Materials Project"]}, "opposite_growth": {"chemical_potentials_from_elements_at_0_K_eV": {"Mg": -1.64}, "in_equilibrium_with": ["the phases into which the crystal would decompose, in its place", "elemental Ag", "solid AgAlTe₂ from the Materials Project", "solid MgAl₂Te₄ (structure by analogy)"], "adds_to_formation_energy_eV": 0.33}, "unpaired_electrons": {"+2": 0, "+1": 1, "0": null, "-1": 1, "-2": 0}}, "structure": {"cell": {"a": 6.402, "c": 12.414}, "sites": [["Ag", "2a", 0, 0, 0], ["Mg", "4d", 0, 0.5, 0.25], ["Al", "2b", 0, 0, 0.5], ["Te", "8i", 0.2378, 0.2378, 0.3794]], "relaxed_in": "r²SCAN+rVV10", "starting_structure": "a calculated one from the Alexandria database"}, "ground_state": {"method": "r²SCAN+rVV10", "program": "our DFT code", "energy_above_hull_meV_per_atom": 6, "magnetic_order": "none"}, "notes_on_the_results": {"notes": ["Aligned by the mean electrostatic potential, HSE06's valence-band top lies 0.31 eV below r²SCAN+rVV10's, and its conduction-band bottom 0.07 eV above r²SCAN+rVV10's, whose gap is 2.30 eV with the supercell's settings. These values leave out spin–orbit coupling, which narrows the ground state's gap by 0.19 eV. Unless it is said below, a deep level stays put while those edges move, so its depth changes by that edge's shift.", "The level (0/−1) isn't settled, since if the localised hole comes out too deep, it comes out too near the valence band. The crossing (0/−2) doesn't depend on that, and lies 0.66 eV above the valence-band top. At the level (−1/−2) the hole is localised on a single Te (one with 1 Ag, 1 Al and 1 Mg neighbours). Its energy is taken from the orbital that it empties, in the distorted cell with that orbital filled, since r²SCAN would spread it out, and moves with the valence-band top from r²SCAN to HSE06. In our tests holes that spread this far over their neighbours came out 0.2 to 0.3 eV too deep in a cell of the usual size. At a charge of 0 the hole has a wide orbital made of the band's own states, so that hole's energy is counted from the valence-band top, and moves with it from r²SCAN to HSE06.", "At a charge of −2, its 4 nearest Te (at first 2.78 Å away) move about 0.25 Å inwards. At a charge of 0, with two unpaired electrons and 51% of the atoms' spin on four Te, its 4 nearest Te (at first 2.78 Å away) move about 0.2 Å inwards. At a charge of +1, with one unpaired electron, one Mg atom nearby moves 1.0 Å away from the site, and then has 3 Te at 2.69 to 2.74 Å, and two Te have formed a bond of 2.87 Å. At a charge of +2, one Te atom nearby moves 3.4 Å, into the empty site, and then has 3 Te at 2.92 to 3.00 Å. At a charge of −1 the defect has the localised hole. 47% of its orbital is on one Te, with 12% on one Ag and 10% on another Te, up to 4.4 Å away. The first Te's bond to Al, of 2.57 Å, lengthens by 0.08 Å, its bond to Mg, of 2.73 Å, lengthens by 0.09 Å, and its bond to Ag, of 2.77 Å, lengthens by 0.02 Å. The Te moves 0.29 Å relative to those neighbours.", "At a charge of +4 it or the atoms near it can rearrange, but the best such structure that was found misses being stable by 0.75 eV where it comes nearest: one Te atom nearby moves 2.7 Å, into the empty site, and then has 3 Te at 2.85 Å.", "These energies put the crystal 6 meV per atom above its competing phases of other formulas, which is within the functional's error, so it is taken as level with them, which narrows the chemical potentials' range or fixes them.", "The following capture's numbers are only for information, and aren't settled, since the carrier is loosely trapped, and in GaN such a one's emission came out 0.8 eV too low. At a charge of −1 the defect can capture an electron from the conduction-band bottom, which frees 1.52 eV. The atoms then move, by 4.9 amu^½ Å in mass-weighted distance, and give 0.28 eV to phonons, so the emission peaks at 1.23 eV. Of that relaxation, 0.09 eV is the correction for the cell's size, mostly for the ions' polarisation beyond it. The motion and its forces are only those within the cell. By the forces that set off that motion, the phonons' mean energy is 25 meV, and so the Huang–Rhys factor is 11. That makes the band 0.20 eV wide at half its height in the cold, and 0.30 eV at 300 K. The two states' parabolas cross 1.3 eV up, which is the classical barrier to capture without light. Any error in HSE06's gap passes into these energies.", "At a charge of 0 at least one starting structure didn't settle, or rearranged the whole cell, and is left out. At a charge of 0 or above, the vacancy's holes can bond the anions around it in many ways. So further starting structures brought those anions together, or moved one towards the empty site. The most promising new structures, if any, were also relaxed in r²SCAN+rVV10, and count where it finds them clearly lower. A still lower one isn't ruled out. The spin isn't settled, since with no unpaired electrons the charge of 0 lies only about 0.14 eV higher than with two. That near the valence-band top, and at so high a charge, (+2/+1) may not lie in the gap at all, given the error of the correction for the cell's size.", "With the Fermi level at the conduction-band bottom, Ag on Mg's site and a distant vacancy of Ag together cost 0.6 eV less, so there this vacancy may turn into such a pair.", "These numbers aren't settled, and are only for information. With the Fermi level at the valence-band top, the formation energy came out at 2.18 eV at a charge of 0. Counted from the valence-band top, the runs put the level (+1/0) at 0.12 eV and the level (0/−1) at 0.16 eV.", "With the Fermi level less than 0.93 eV below the conduction-band bottom its energy is below zero, so it would form until it had pushed the Fermi level back.", "The energy at a charge of 0 and the levels beside it aren't settled, since they turn on whether one of its orbitals shifts with a band edge from r²SCAN to HSE06. At a charge of +3, where it isn't stable, the last carriers may be the band's own, which only so small a cell holds near the defect. The size correction reaches 2.5 eV, so the energy at a charge of +4 is less sure. The level (+2/+1) lies inside r²SCAN's own valence band, and would leave the gap if it moved with that edge to HSE06's. Each charge's spin was chosen at a k-point that splits degenerate levels, and in PBEsol unless another came close there, so a higher one may be the true one. At a charge of +2 it has in effect become Te on Mg's site beside a vacancy of Te. No barrier to that change was calculated, so a plain vacancy may persist, with other levels. Only the nearest neighbours are listed, so longer bonds may be left out. HSE06 often makes so wide a gap too narrow, by a few tenths of an eV or, in the widest, by over 2 eV, so levels may lie further from one edge or both than is given, and one just inside the true gap may be missed. The edges' error also passes into the formation energies of charged states, and of those with a shallow or localised carrier."]}, "run_times": {"this_property": ["Our DFT code, r²SCAN single point, 2 runs (8 atoms): 10 s (36 k-points) and 26 s (147 k-points) on 4 vCPUs.", "Our DFT code, r²SCAN single point with band energies, 3 runs (8 atoms): from 5 s (75 k-points, bands at 4 k-points) to 17 s (36 k-points, bands at 39 k-points) on 4 vCPUs (Intel Xeon 6975P-C), summing to 30 s.", "Our DFT code, HSE06 single point with band energies (8 atoms, 75 k-points, bands at 3 k-points): 78 s on 16 vCPUs (AMD EPYC).", "Our DFT code, r²SCAN DFPT Γ-point phonons, permittivity and Born charges with their ground state (8 atoms, 75 k-points, 7×7×7 k-mesh for the density and further k-points of its own for the field's response): 43 s on 16 vCPUs (AMD EPYC).", "pydefect, finite-size charge corrections, 38 runs: 2 to 4 s each on 4 vCPUs, summing to 99 s.", "Its runs, timed or not, include those on the perfect crystal, and any on an element, but not those behind its hull of competing phases."]}}